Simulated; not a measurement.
{"material": "amorphous SiO₂/largely crystalline HfO₂ with an oxide layer of 75% Be and 25% Ti", "family": "dipole layers between amorphous silica and largely crystalline hafnia", "design": {"dopant": "Ti", "codopant": "Be", "share": 75}, "added_cations_1e14_per_cm2": {"Be": 5.44, "Ti": 1.81}, "method": "Learned potentials made this structure. NEP89 quenched the two films, and PET-MAD relaxed them, and then, with every mass set to 25 u, melted the middle of the stack at 5000 K, held it at 3200 K for 4.5 ps, cooled it to 1400 K in 9 ps and then to 100 K, and relaxed it. r²SCAN at 500 eV (PAW, Γ point, dipole correction) then relaxed it for up to 12 steps, towards 0.12 eV/Å. Atoms tagged 0 stayed where the potentials put them, and those tagged 2 moved as one body. The undoped stacks' and crystalline oxides' values were calculated beforehand in the DFT code, with the same PAW files. A threshold shift is the vacuum step of a blank, which is the same stack with a layer of HfO₂, less this stack's.", "check_against_measurements": "This method missed its check: for six elements, differences between mean shifts were 0.32 V off, where 0.25 was allowed and predicting no change gives 0.44. That supports a large change's direction, and not its size. The other quantities are unchecked. No measured shift was compared for Be. Measured with Ti alone, in other stacks: about +0.25 V for 1 nm of its oxide (Maeng et al., Applied Physics Letters 96, 082905, 2010).", "limits": "There is no silicon channel, gate metal or fixed charge, and the layer was put at the interface by hand. The potentials have no explicit long-range electrostatics. PET-MAD's energies favour large dipoles more than r²SCAN's do, so it probably exaggerates differences between layers. The slab's free faces can set its gap. The melt's height is fixed by an assumed volume for each oxide, which the added thickness mostly repeats.", "note": "This is one small glass. Its step scatters from glass to glass by 0.6 to 1.2 V, depending on the layer, so only the mean of many is a prediction. A state's shares are as the DFT code divides it among the atoms, and another division would give other shares.", "zero_of_the_shifts": "The blank only adds HfO₂ to HfO₂, which should shift nothing, yet its vacuum step lies 0.26 ± 0.05 V from that of the stack with no layer, for an unknown cause. So the zero of these shifts is unsure by about that much, and those from the blank were mostly more negative than the measured ones.", "threshold_shift_of_all_cells_V": {"mean": 0.125, "standard_error": 0.074, "cells": 128, "mean_from_the_stack_with_no_layer": 0.389}, "r2SCAN": {"vacuum_step_hafnia_less_silica_eV": -0.892, "slab_gap_eV": 3.75, "highest_filled_state_shares": {"O": 0.95, "Si": 0.0, "Hf": 0.05, "Ti": 0.0, "Be": 0.0}, "lowest_empty_state_shares": {"O": 0.2, "Si": 0.01, "Hf": 0.04, "Ti": 0.75, "Be": 0.0}, "threshold_shift_V": -0.81, "largest_force_left_eV_per_angstrom": 0.092, "dopants": {"Be": {"effective_coordination_number": 3.09, "oxygen_bond_angstrom": 1.559, "share_of_its_oxygens_on_Si": 0.24, "share_of_its_oxygens_on_Hf": 0.76}, "Ti": {"effective_coordination_number": 3.96, "oxygen_bond_angstrom": 1.836, "share_of_its_oxygens_on_Si": 0.12, "share_of_its_oxygens_on_Hf": 0.75}}, "Si_O_Si_bridges": 43, "oxygens_on_one_Si": 10, "O_O_bonds": 0}, "structure_from_the_learned_potentials": {"cell_angstrom": [10.5, 10.5, 28.0], "elements": "O O O O O Si Si Si Si O Si Si O O O O O O O O Si Si O O Si Si O O O O Si O O Si Si O O Si O O Si Si Si Si O Si O O O O O O Si Si O O O Si O O O O O Si O O O O O Si O O Hf O Hf Hf Hf Hf O O O O O O O O O O O Hf O O O O O O O O O O O O O O Hf Hf Hf O O O O O Hf Hf Hf O O O O O Hf Hf Hf Hf Hf Hf O Hf O Hf Hf O O O O O Hf Hf O O Hf O O O O Ti Be Be O Be O O O O O Ti Be O O Be Be O", "tags": "011010011110010011100101011000111100001111111011100001110000000000111001221111211121211221222121121212211212212121211212122122221122111121222112111111111111111111", "positions_angstrom": [[1.5, 6.109, 8.722], [7.918, 6.282, 12.004], [1.414, 10.127, 11.816], [9.453, 1.032, 5.395], [0.066, 7.953, 12.767], [4.208, 8.184, 6.4], [9.647, 2.476, 6.19], [8.753, 7.643, 15.652], [1.154, 8.53, 11.642], [3.879, 9.283, 10.665], [7.117, 4.168, 9.645], [3.072, 6.487, 8.588], [7.533, 4.379, 8.091], [7.03, 2.048, 16.717], [8.498, 3.562, 5.776], [2.8, 2.696, 7.714], [2.17, 1.437, 10.011], [10.457, 1.802, 11.651], [5.314, 7.316, 11.902], [9.347, 2.106, 7.753], [7.524, 4.675, 6.505], [9.12, 5.417, 11.28], [7.769, 8.031, 7.834], [4.742, 3.412, 14.927], [6.704, 9.218, 7.863], [0.228, 7.03, 9.096], [8.274, 4.936, 16.625], [3.265, 4.152, 5.63], [8.193, 6.123, 6.12], [9.105, 8.671, 5.594], [1.533, 1.21, 11.491], [5.418, 2.673, 12.404], [9.127, 0.51, 9.882], [6.348, 1.953, 11.318], [9.963, 10.041, 5.906], [0.976, 9.902, 5.387], [5.645, 8.907, 6.678], [2.952, 1.328, 8.579], [5.784, 0.474, 11.091], [1.694, 7.068, 14.66], [6.302, 6.008, 11.849], [3.908, 7.751, 11.211], [9.093, 0.872, 11.449], [5.802, 3.569, 13.709], [9.676, 6.288, 10.041], [2.338, 2.895, 6.157], [7.86, 1.812, 11.875], [3.667, 6.66, 10.061], [6.179, 5.308, 10.36], [3.351, 7.867, 7.753], [0.69, 3.065, 6.025], [9.98, 10.101, 7.528], [4.397, 5.188, 6.268], [4.996, 10.191, 9.949], [5.949, 9.096, 9.269], [5.858, 5.086, 13.107], [5.934, 4.643, 6.065], [2.359, 10.478, 6.002], [3.961, 5.355, 7.836], [3.424, 9.337, 5.58], [2.252, 0.192, 7.634], [2.692, 1.472, 5.407], [4.458, 0.77, 8.842], [8.807, 7.499, 6.727], [10.143, 7.243, 7.59], [4.354, 6.725, 5.653], [0.753, 8.253, 10.078], [8.469, 4.126, 10.545], [6.387, 2.739, 9.888], [9.003, 0.622, 8.31], [7.481, 0.161, 7.88], [2.531, 7.76, 12.095], [3.906, 5.022, 22.184], [5.056, 3.271, 22.609], [8.211, 8.359, 18.474], [5.278, 3.069, 16.794], [9.961, 4.331, 16.046], [0.243, 10.191, 17.109], [10.306, 3.281, 22.613], [0.614, 9.886, 15.026], [3.928, 6.782, 18.566], [1.507, 3.252, 19.016], [2.614, 3.279, 22.56], [9.559, 2.98, 17.839], [5.377, 5.023, 20.795], [9.68, 8.353, 16.854], [9.193, 6.58, 18.705], [5.376, 8.524, 20.793], [10.303, 10.28, 22.608], [5.111, 9.698, 15.448], [7.861, 10.278, 22.559], [7.903, 8.528, 20.601], [5.377, 1.526, 20.79], [4.916, 8.937, 17.391], [2.611, 10.276, 22.556], [6.72, 10.345, 18.768], [2.095, 8.924, 16.829], [2.655, 1.531, 20.601], [2.122, 2.212, 12.609], [2.654, 8.53, 20.596], [9.673, 6.369, 15.046], [5.053, 10.275, 22.606], [5.051, 6.773, 22.608], [4.582, 1.033, 17.097], [5.202, 6.85, 16.918], [1.242, 10.281, 21.083], [2.898, 1.468, 18.502], [7.904, 5.027, 20.603], [10.302, 6.777, 22.609], [0.735, 5.213, 17.351], [7.859, 6.781, 22.559], [10.269, 4.904, 12.299], [6.495, 3.275, 21.083], [8.138, 1.434, 18.348], [1.245, 3.281, 21.085], [3.453, 9.98, 14.5], [6.644, 6.88, 18.916], [7.906, 1.53, 20.602], [9.788, 2.788, 14.653], [7.863, 3.278, 22.56], [2.624, 5.149, 18.308], [3.904, 8.524, 22.181], [9.154, 8.528, 22.187], [7.587, 5.087, 18.443], [6.491, 6.774, 21.084], [9.157, 5.027, 22.187], [2.61, 6.78, 22.552], [3.909, 1.524, 22.184], [1.426, 6.899, 18.959], [0.598, 3.368, 13.29], [6.492, 10.276, 21.083], [0.126, 8.53, 20.797], [5.856, 4.976, 17.238], [6.882, 3.195, 18.946], [1.489, 10.196, 18.927], [4.004, 10.342, 19.174], [9.158, 1.53, 22.188], [3.035, 8.639, 18.611], [0.127, 1.533, 20.797], [2.655, 5.025, 20.599], [1.24, 6.779, 21.08], [9.29, 10.175, 18.656], [3.774, 3.347, 18.109], [0.125, 5.029, 20.795], [7.389, 7.58, 16.607], [7.898, 1.518, 15.149], [0.514, 2.613, 18.056], [0.146, 6.366, 18.266], [1.282, 1.538, 17.206], [9.298, 8.904, 13.189], [5.029, 7.763, 15.156], [6.671, 0.267, 14.759], [9.065, 0.739, 16.421], [7.217, 3.056, 14.3], [9.107, 10.088, 12.332], [2.053, 8.92, 14.995], [2.215, 5.724, 15.302], [8.482, 8.539, 14.384], [1.302, 4.519, 14.746], [0.288, 6.919, 14.025], [5.226, 10.354, 18.198], [3.298, 5.688, 16.42]]}, "structure_after_r2SCAN": {"cell_angstrom": [10.5, 10.5, 28.0], "elements": "O O O O O Si Si Si Si O Si Si O O O O O O O O Si Si O O Si Si O O O O Si O O Si Si O O Si O O Si Si Si Si O Si O O O O O O Si Si O O O Si O O O O O Si O O O O O Si O O Hf O Hf Hf Hf Hf O O O O O O O O O O O Hf O O O O O O O O O O O O O O Hf Hf Hf O O O O O Hf Hf Hf O O O O O Hf Hf Hf Hf Hf Hf O Hf O Hf Hf O O O O O Hf Hf O O Hf O O O O Ti Be Be O Be O O O O O Ti Be O O Be Be O", "tags": "011010011110010011100101011000111100001111111011100001110000000000111001221111211121211221222121121212211212212121211212122122221122111121222112111111111111111111", "positions_angstrom": [[1.5, 6.109, 8.722], [7.951, 6.358, 11.971], [1.464, 10.182, 11.798], [9.453, 1.032, 5.395], [0.105, 8.025, 12.711], [4.208, 8.184, 6.4], [9.647, 2.476, 6.19], [8.857, 7.813, 15.587], [1.197, 8.594, 11.595], [3.882, 9.318, 10.636], [7.127, 4.21, 9.648], [3.072, 6.487, 8.588], [7.533, 4.379, 8.091], [7.172, 2.245, 16.617], [8.498, 3.562, 5.776], [2.8, 2.696, 7.714], [2.179, 1.477, 9.996], [10.506, 1.885, 11.618], [5.355, 7.402, 11.843], [9.347, 2.106, 7.753], [7.524, 4.675, 6.505], [9.143, 5.471, 11.264], [7.769, 8.031, 7.834], [4.902, 3.569, 14.938], [6.704, 9.218, 7.863], [0.248, 7.063, 9.086], [8.398, 5.094, 16.549], [3.265, 4.152, 5.63], [8.193, 6.123, 6.12], [9.105, 8.671, 5.594], [1.568, 1.268, 11.484], [5.465, 2.715, 12.437], [9.149, 0.553, 9.876], [6.367, 1.995, 11.33], [9.963, 10.041, 5.906], [0.976, 9.902, 5.387], [5.645, 8.907, 6.678], [2.952, 1.328, 8.579], [5.796, 0.517, 11.092], [1.799, 7.27, 14.61], [6.339, 6.096, 11.796], [3.929, 7.789, 11.176], [9.146, 0.959, 11.429], [5.9, 3.685, 13.675], [9.689, 6.34, 10.024], [2.338, 2.895, 6.157], [7.891, 1.865, 11.846], [3.678, 6.672, 10.053], [6.213, 5.393, 10.311], [3.351, 7.867, 7.753], [0.69, 3.065, 6.025], [9.98, 10.101, 7.528], [4.397, 5.188, 6.268], [5.019, 10.218, 9.952], [5.967, 9.114, 9.278], [5.868, 5.179, 13.034], [5.934, 4.643, 6.065], [2.359, 10.478, 6.002], [3.961, 5.355, 7.836], [3.424, 9.337, 5.58], [2.252, 0.192, 7.634], [2.692, 1.472, 5.407], [4.458, 0.77, 8.842], [8.807, 7.499, 6.727], [10.143, 7.243, 7.59], [4.354, 6.725, 5.653], [0.795, 8.299, 10.035], [8.48, 4.178, 10.542], [6.378, 2.795, 9.906], [9.003, 0.622, 8.31], [7.481, 0.161, 7.88], [2.556, 7.801, 12.059], [4.021, 5.272, 22.072], [5.171, 3.521, 22.496], [8.33, 8.599, 18.382], [5.457, 3.309, 16.81], [10.087, 4.522, 15.974], [0.365, 10.415, 16.993], [10.421, 3.531, 22.5], [0.713, 10.09, 14.908], [4.039, 7.025, 18.453], [1.625, 3.486, 18.9], [2.729, 3.529, 22.447], [9.699, 3.158, 17.754], [5.492, 5.272, 20.683], [9.787, 8.575, 16.751], [9.319, 6.818, 18.602], [5.49, 8.774, 20.68], [10.418, 10.53, 22.495], [5.216, 9.945, 15.331], [7.976, 10.528, 22.446], [8.018, 8.778, 20.489], [5.492, 1.776, 20.678], [5.034, 9.184, 17.272], [2.726, 10.526, 22.443], [6.832, 10.583, 18.652], [2.215, 9.166, 16.722], [2.77, 1.781, 20.488], [2.198, 2.266, 12.573], [2.768, 8.78, 20.483], [9.792, 6.543, 15.004], [5.168, 10.525, 22.493], [5.166, 7.023, 22.495], [4.712, 1.279, 17.023], [5.303, 7.094, 16.798], [1.356, 10.531, 20.97], [3.033, 1.703, 18.397], [8.019, 5.277, 20.491], [10.417, 7.027, 22.496], [0.854, 5.437, 17.25], [7.974, 7.031, 22.446], [10.319, 4.974, 12.248], [6.61, 3.525, 20.971], [8.268, 1.655, 18.245], [1.36, 3.531, 20.972], [3.55, 10.212, 14.4], [6.759, 7.148, 18.835], [8.021, 1.78, 20.49], [9.926, 2.956, 14.594], [7.978, 3.528, 22.448], [2.743, 5.38, 18.209], [4.019, 8.774, 22.069], [9.269, 8.778, 22.074], [7.696, 5.36, 18.343], [6.606, 7.024, 20.971], [9.272, 5.277, 22.075], [2.725, 7.03, 22.439], [4.024, 1.774, 22.071], [1.536, 7.141, 18.848], [0.74, 3.501, 13.251], [6.607, 10.526, 20.97], [0.241, 8.78, 20.684], [5.986, 5.246, 17.147], [6.971, 3.441, 18.804], [1.613, 10.435, 18.811], [4.129, 10.578, 19.079], [9.273, 1.78, 22.075], [3.159, 8.882, 18.507], [0.242, 1.783, 20.684], [2.77, 5.274, 20.486], [1.355, 7.028, 20.968], [9.421, 10.409, 18.555], [3.927, 3.588, 18.089], [0.24, 5.279, 20.682], [7.508, 7.735, 16.548], [8.024, 1.709, 15.046], [0.651, 2.814, 17.957], [0.267, 6.6, 18.155], [1.411, 1.763, 17.09], [9.354, 8.98, 13.122], [5.158, 8.016, 15.036], [6.789, 0.481, 14.636], [9.187, 0.926, 16.304], [7.37, 3.259, 14.187], [9.191, 10.178, 12.3], [2.161, 9.133, 14.893], [2.337, 5.923, 15.216], [8.527, 8.667, 14.311], [1.438, 4.717, 14.643], [0.401, 7.067, 13.987], [5.336, 10.591, 18.083], [3.427, 5.89, 16.318]]}, "run_times": ["melt and quench of 2 cells with the learned potential PET-MAD, 64 runs (162 atoms): 3,351 to 7,059 s each on 4 vCPUs (AMD EPYC).", "r²SCAN relaxation, 128 runs (162 atoms): 124 to 1,234 s each on 16 vCPUs (AMD EPYC, Intel Xeon).", "HSE06 single point, 4 runs (162 atoms): 381 to 1,154 s each on 16 vCPUs (AMD EPYC, Intel Xeon)."]}